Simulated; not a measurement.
{"step": "Mo(CH3)Cl4* → MoCl4* + CH3*", "face": "Mo(110)", "about": "Part of a network of reactions for the thermal atomic layer deposition of Mo on itself. The slab was cut from the crystal at rev-vdW-DF2's lattice (a = 3.149 Å), and is 6.7 Å thick, with its lowest 50% of atoms held. In rev-vdW-DF2's tests of this slab with Cl, CO and an adatom, a finer k-mesh than the energies' moved an energy of adsorption by up to 0.03 eV (1.5%), a wider cell (where the site was the same) by 0.02 eV (0.8%), and more held layers by 0.02 eV (0.9%), where the percentages are of those energies' mean size. ", "method": "Plane-wave PAW DFT in our DFT code. rev-vdW-DF2 made the structures and vibrations, from starts that learned potentials proposed, and r²SCAN+rVV10, optB88-vdW and RPBE are single points on those structures. optB88-vdW is close kin to rev-vdW-DF2, so their agreement shows little, and RPBE has no dispersion, so it binds large fragments too weakly. A star marks what is adsorbed. Each fragment is alone in its cell on a clean face, where a film that grows is crowded and rough. Energies are electronic, with no zero-point energy unless they say so. The slab is Mo64, with its lowest 32 atoms held, in a cell of 1.12 nm² by 25 Å, with a dipole correction. Its k-mesh is 2×2 shifted for structures and 3×3 for energies, which are extrapolated from a Gaussian smearing of 0.2 eV. Each energy had a search for lower electronic states. rev-vdW-DF2's also tested for a magnet, and the other methods have spin only where it found one. Wavenumbers are with the slab held still, so by the reduced mass the stretch of a bond to one of its atoms is too low, by up to about half where that atom is much the lighter. Reactants and products are each at their lowest found, and apart, from runs that aren't among those timed here. For a metal complex that any cycle doses, a whole silane, H2, O2, O3 and N2O, that is only among the forms in which it lands from the gas. Atoms count as bonded within 1.22 times the sum of their covalent radii plus 0.1 Å, and hollows of different stacking aren't told apart.", "search": "The learned potential PET-MAD began 36 scans and 80 guesses with the bonds half made, and refined the lowest. Another learned potential climbed from 32 copies of the lowest tops. DFT tried 3 of the lowest paths, and a lower one may exist. Moves between sites and conformers are taken to be faster than the step. One calculator jumped between all these structures, which is the likely cause of any warning on its trajectory's energy.", "known_errors": ["Against 15 barriers of small molecules on Ru, Rh, Ir and NiAl, derived from measurements (three are those of functionals that match molecular beams, one of them RPBE), the mean absolute error was 0.41 eV (46% of the mean size) in rev-vdW-DF2, 0.50 (55%) in r²SCAN+rVV10, 0.35 (39%) in optB88-vdW and 0.16 (18%) in RPBE. On average rev-vdW-DF2 put the 7 from the gas 0.56 eV (77%) too low, the 5 splittings on the surface 0.29 eV (31%) too low and the 3 recombinations 0.28 eV (22%) too high. In rev-vdW-DF2, 29 differences between them of over 0.2 eV (0.87 on average) were 58% off, and 86% had the right sign. So rev-vdW-DF2 missed our pass mark (0.2 eV and 25%, with differences under 50% off and 85% right in sign). RPBE met it. Trends between faces are barely tested. No measured case had a halogen, a precursor or a large ligand, or was on Mo or a silicide.", "In all 26 whole reactions that were checked against tabulated enthalpies (of metal halides, carbonyls and RuO₄), all four methods put the way from the gaseous precursor to the film too far uphill, by a mean 1.6 to 1.9 eV a molecule (47% to 57% of the mean size). Their spread doesn't show this error, and how it's shared among the steps is unknown.", "A random 162 steps were searched again on PET-MAD alone, about three times as hard and from another seed. In rev-vdW-DF2 its top was over 0.1 eV lower (about 14% of a typical barrier) in 24, and that much higher in 11. Only 10 of the lower ones were converged saddles that lead to the products, and those were at most 0.5 eV lower.", "As a test of the program alone, VASP made r²SCAN+rVV10 single points on the same structures for 1099 steps of smaller fragments without spin. Its barriers differed from our DFT code's by a mean 0.004 eV (0.6% of their mean size), and by at most 0.03."], "outcome": "On the lowest proposed path DFT couldn't converge this step's saddle, so the barrier is only an estimate, which may be too high or too low. The top is no stationary point: DFT relaxed it with its reacting coordinates held where PET-MAD's path was highest, and with springs on any other bond within the adsorbate that was about to part. ", "in_rev-vdW-DF2": {"apart": {"MoCl4*": "Mo to 4 Mo; Cl to 1 Mo (×2); Cl to 3 Mo (×2)", "CH3*": "C to 3 Mo"}, "at_the_top": {"bonds_to_the_slab_Å": {"Mo1–Mo(s)": [2.51, 2.58, 2.69, 3.07], "C2–Mo(s)": [2.59], "Cl6–Mo(s)": [2.5, 2.54, 2.81], "Cl7–Mo(s)": [2.51], "Cl8–Mo(s)": [2.45, 2.57], "Cl9–Mo(s)": [2.51, 2.6, 2.84]}, "own_bonds_Å": {"Mo1–C2": 2.33, "C2–H3": 1.11, "C2–H4": 1.1, "C2–H5": 1.12, "Mo1–Cl6": 2.88, "Mo1–Cl7": 2.52, "Mo1–Cl8": 2.87, "Mo1–Cl9": 2.87}, "bader_charge_e": -2.07, "bader_charges_e": {"Mo1": 0.71, "C2": -0.41, "H3": 0.01, "H4": 0.01, "H5": -0.02, "Cl6": -0.6, "Cl7": -0.59, "Cl8": -0.59, "Cl9": -0.6}, "work_function_eV": {"clean": 4.84, "with_it": 4.47}, "d_band_centre_of_the_bonded_atoms_when_clean_eV": -0.21, "largest_move_of_a_slab_atom_Å": 0.26, "wavenumbers_cm-1": "144i 108i 51i 70 81 102 120 149 157 158 174 177 196 215 231 235 249 270 334 482 661 1124 1321 1364 2749 2863 3008", "structure_Å": "Mo1 0.00 0.00 1.97; C2 0.88 -2.05 2.63; H3 1.20 -1.61 3.61; H4 0.09 -2.80 2.79; H5 1.79 -2.59 2.27; Cl6 0.90 2.73 2.00; Cl7 -1.96 1.45 2.59; Cl8 -2.32 -1.68 2.11; Cl9 2.87 -0.01 2.06; Mo(s) -2.03 1.32 0.08; Mo(s) -1.09 -1.30 0.02; Mo(s) 0.73 1.31 -0.05; Mo(s) 1.56 -1.35 0.24; Mo(s) -0.22 3.91 0.05; Mo(s) 2.57 3.81 0.01; Mo(s) -3.86 -1.24 0.10; Mo(s) 3.50 1.28 0.00; Mo(s) 4.42 -1.33 0.08"}}, "notes": ["Mo(CH3)Cl4* has no energy, as it relaxed to Mo(CH3)* + 4 Cl*."], "run_times": ["a search for a fragment's poses with the learned potential PET-MAD (73 atoms): 597 s on 16 vCPUs (AMD EPYC).", "a search for a step's saddles with the learned potential PET-MAD (73 atoms): 2,885 s on 16 vCPUs (Intel Xeon).", "rev-vdW-DF2 search for a saddle and its ends in our DFT code, with the learned potential PET-MAD choosing the steps (73 atoms): 7,264 s on 16 vCPUs (Intel Xeon).", "rev-vdW-DF2 relaxation of a slab in our DFT code (64 atoms): 29 s on 16 vCPUs (AMD EPYC).", "rev-vdW-DF2 single point on a slab in our DFT code, with a search for lower electronic states, 3 runs (64 to 73 atoms): 20 to 317 s each on 16 vCPUs (AMD EPYC).", "r²SCAN+rVV10 single point on a slab in our DFT code, with a search for lower electronic states, 2 runs (64 to 73 atoms): 158 to 166 s each on 16 vCPUs (AMD EPYC).", "optB88-vdW single point on a slab in our DFT code, with a search for lower electronic states, 2 runs (64 to 73 atoms): 41 to 104 s each on 16 vCPUs (AMD EPYC, Intel Xeon).", "RPBE single point on a slab in our DFT code, with a search for lower electronic states, 2 runs (64 to 73 atoms): 45 to 79 s each on 16 vCPUs (AMD EPYC, Intel Xeon).", "searches for saddles and their ends with a learned potential, and not DFT (73 atoms): 23 s on one shared H100.", "rev-vdW-DF2 force constants of an adsorbate by finite differences in our DFT code, 2 runs (73 atoms): 1,025 to 1,095 s each on 16 vCPUs (AMD EPYC, Intel Xeon)."]}